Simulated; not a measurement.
{"formula": "RhVO4", "space_group": "Pnc2", "property": "orbital make-up of the electronic states", "method": {"name": "r²SCAN, with Löwdin's projections of the states", "program": "our DFT code", "known_error": "In our tests on 61 crystals, our DFT code and VASP agreed within 0.05 eV on a centre and 1 point on a share nine times in ten, but another choice of orbitals often changes a share by 10 to 60% of itself, and typically moves a centre by 0.1 eV, or by 0.3 for an early metal's d and 0.7 for a metal's p."}, "notes": ["Our DFT code projects the states on free atoms' orbitals, made orthogonal by Löwdin's method, and our own script averages over energy, so counts and shares are approximate.", "A shell's centre is the mean energy of the middle 80% of its filled states, over all its element's atoms, and its marks are the means around their 10% and 90% points. Its count includes its share of the bonds, so a formally empty shell has one too.", "What a shell has below the lowest energy that is counted, as in the 2s bands of N, O and F, is left out, so its count can be short.", "Energies are from the valence-band top, and states are counted down to −12 eV. A shell may have gaps between its marks, so its centre is a mean and needn't be a level. Weight in a distant band can pull a mark far out, and the centre too.", "The shares of the highest filled and the lowest empty state are means over any states that are degenerate with them. Those within 0.3 eV can differ, since a flatter band nearby can outweigh that state.", "The rest of the states lies in shells that aren't named, such as most elements' outer s, or in no orbital, as between the atoms. Most metals' empty p shells aren't projected on, so their neighbours' counts and shares take in part of that weight."], "caution": "The crystal's structure or ground state is in some doubt; see the notes after the results.", "structure": {"cell": {"a": 4.894, "b": 4.381, "c": 5.618}, "sites": [["Rh", "2a", 0, 0, 0], ["V", "2b", 0.5, 0, 0.3339], ["O", "4c", 0.1913, 0.2243, 0.2587], ["O", "4c", 0.3425, 0.7425, 0.5223]], "relaxed_in": "r²SCAN", "starting_structure": "a calculated one from the Alexandria database"}, "values": {"filled_shells": {"Rh 4d": {"electrons_per_atom": 7.2, "centre_eV": -3.13, "lower_mark_eV": -7.1, "upper_mark_eV": -0.8}, "V 3d": {"electrons_per_atom": 2.9, "centre_eV": -5.0, "lower_mark_eV": -7.3, "upper_mark_eV": -1.2}, "O 2p": {"electrons_per_atom": 4.8, "centre_eV": -4.88, "lower_mark_eV": -7.2, "upper_mark_eV": -2.1}}, "shares_within_0.3_eV_of_the_valence_band_top_percent": {"Rh 4d": 54, "O 2p": 38, "V 3d": 7, "the rest": 2}, "shares_within_0.3_eV_of_the_conduction_band_bottom_percent": {"V 3d": 62, "O 2p": 18, "Rh 4d": 17, "the rest": 4}, "shares_of_the_highest_filled_state_percent": {"Rh 4d": 54, "O 2p": 41, "V 3d": 2, "the rest": 2}, "shares_of_the_lowest_empty_state_percent": {"V 3d": 66, "Rh 4d": 16, "O 2p": 14, "the rest": 4}}, "ground_state": {"method": "r²SCAN", "program": "our DFT code", "energy_above_hull_meV_per_atom": 12, "magnetic_order": "none"}, "notes_on_the_results": {"notes": ["The remaining notes are on the crystal's structure and ground state.", "The crystal lies 12 meV per atom above another structure of this formula, one from our own calculations in space group Cmcm.", "In r²SCAN, a gap as narrow as this crystal's is often half the real one, or less."]}, "run_times": {"this_property": ["Our DFT code, r²SCAN single point with density of states (12 atoms, 210 k-points, 1,560-point k-mesh for the density of states): 30 s on 16 vCPUs (AMD EPYC)."]}}